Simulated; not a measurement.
{"formula": "BeS", "space_group": "P4_2/mnm", "property": "phonon spectrum", "method": {"name": "harmonic phonons by finite displacements in r²SCAN", "program": "The DFT code for the forces and phonopy 4.13 for the interpolation, with our own scripts for the force constants and sums", "known_error": "In our tests of r²SCAN on insulators without moments, the highest optical frequency at Γ, without any longitudinal shift, was typically 1.3% from the measured one (91 crystals) and the entropy at 298 K 1.2% (62), with nine in ten within about 6 and 4%, but one soft polar mode was 30% too low."}, "notes": ["The force constants are from frozen waves at 16 distinct wavevectors, on a superlattice that is at least 21 Å across.", "The LO–TO splitting is from Born charges and ε∞ found by perturbation theory with r²SCAN.", "The optical frequencies at Γ are without the shift of the longitudinal modes.", "The sums over the modes are given whether or not the crystal survives to each temperature, and leave out anharmonicity and thermal expansion.", "An instability between the calculated wavevectors could be missed, as could a weak one to a uniform strain.", "The Debye temperature is that of a Debye spectrum with the same mean frequency, and can lie far from the usual one, which rests on the sound waves.", "The dispersion's lines are in the reciprocal axes of the conventional cell, and run from Γ up to the wave that doubles the primitive cell. A point with * is interpolated, which is least sure for the lowest branches, and can make a real mode imaginary. At ζ = 0 the longitudinal modes have their shift for that direction.", "The remaining notes are on the crystal's structure and ground state.", "The gap in r²SCAN is typically 20 to 30% too narrow, by our tests."], "values": {"has_imaginary_modes": false, "highest_frequency_cm-1": 716, "optical_frequencies_at_gamma_cm-1": [73, 156, 156, 240, 249, 292, 312, 312, 402, 415, 433, 513, 513, 534, 571, 571, 582, 582, 582, 619, 620], "highest_longitudinal_frequency_at_gamma_cm-1": 716, "frequencies_at_zone_boundary_cm-1": {"X": [110, 110, 119, 119, 208, 208, 214, 214, 243, 243, 362, 362, 420, 420, 520, 520, 550, 550, 593, 593, 616, 616, 638, 638], "A": [152, 152, 192, 192, 215, 215, 232, 232, 354, 354, 390, 390, 435, 435, 498, 498, 510, 510, 539, 539, 642, 642, 654, 654], "R": [163, 163, 210, 210, 224, 224, 278, 278, 346, 346, 349, 349, 431, 431, 502, 502, 516, 516, 539, 539, 609, 609, 644, 644], "M": [164, 164, 175, 175, 177, 177, 219, 219, 252, 252, 319, 319, 421, 421, 501, 501, 565, 565, 575, 575, 620, 620, 671, 671], "Z": [199, 199, 231, 231, 239, 239, 309, 309, 319, 319, 321, 321, 426, 426, 493, 493, 521, 521, 540, 540, 576, 576, 642, 642]}, "dispersion_cm-1": {"(ζ, 0, 0)": {"ζ = 0": [0, 0, 0, 73, 156, 156, 240, 249, 292, 312, 313, 402, 415, 433, 513, 534, 563, 571, 571, 582, 582, 619, 620, 655], "ζ = 1/8*": [30, 35, 54, 88, 153, 161, 239, 242, 289, 306, 320, 398, 415, 432, 513, 535, 550, 569, 572, 586, 595, 619, 622, 654], "ζ = 1/4*": [60, 68, 99, 123, 146, 176, 229, 232, 276, 288, 334, 389, 416, 429, 514, 536, 538, 564, 576, 596, 610, 614, 627, 650], "ζ = 3/8*": [87, 97, 118, 135, 168, 192, 222, 227, 252, 265, 348, 376, 417, 424, 516, 526, 543, 557, 583, 605, 607, 617, 632, 645], "ζ = 1/2": [110, 110, 119, 119, 208, 208, 214, 214, 243, 243, 362, 362, 420, 420, 520, 520, 550, 550, 593, 593, 616, 616, 638, 638]}, "(ζ, ζ, 0)": {"ζ = 0": [0, 0, 0, 73, 156, 156, 240, 249, 292, 312, 313, 402, 415, 433, 513, 534, 563, 571, 571, 582, 582, 619, 620, 655], "ζ = 1/8*": [43, 50, 78, 99, 159, 159, 234, 237, 285, 308, 317, 394, 415, 430, 512, 536, 543, 570, 570, 587, 602, 617, 624, 656], "ζ = 1/4": [91, 97, 146, 153, 166, 167, 203, 225, 266, 295, 321, 373, 417, 426, 508, 521, 543, 568, 573, 602, 604, 616, 643, 663], "ζ = 3/8*": [137, 139, 172, 174, 175, 191, 205, 217, 239, 272, 320, 343, 420, 423, 503, 506, 554, 566, 575, 587, 615, 620, 663, 670], "ζ = 1/2": [164, 164, 175, 175, 177, 177, 219, 219, 252, 252, 319, 319, 421, 421, 501, 501, 565, 565, 575, 575, 620, 620, 671, 671]}, "(0, 0, ζ)": {"ζ = 0": [0, 0, 0, 73, 156, 156, 240, 249, 292, 312, 312, 402, 415, 433, 513, 513, 534, 571, 571, 582, 582, 582, 619, 716], "ζ = 1/8*": [60, 60, 98, 110, 189, 189, 254, 264, 289, 307, 307, 394, 416, 433, 510, 510, 537, 553, 553, 575, 586, 586, 608, 711], "ζ = 1/4": [118, 118, 144, 205, 247, 247, 266, 279, 297, 297, 305, 374, 419, 431, 502, 502, 532, 532, 541, 557, 584, 584, 595, 702], "ζ = 3/8*": [170, 170, 191, 256, 256, 260, 274, 286, 309, 309, 322, 348, 422, 429, 496, 496, 522, 522, 540, 543, 579, 579, 608, 679], "ζ = 1/2": [199, 199, 231, 231, 239, 239, 309, 309, 319, 319, 321, 321, 426, 426, 493, 493, 521, 521, 540, 540, 576, 576, 642, 642]}}, "density_of_states": {"bin_width_cm-1": 40, "percent_of_modes": [0, 1, 2, 6, 8, 10, 8, 5, 7, 3, 8, 0, 10, 11, 6, 8, 5, 1]}, "mean_frequency_cm-1": 393, "mean_frequency_by_element_cm-1": {"Be": 497, "S": 288}, "debye_temperature_of_the_mean_frequency_K": 753, "widest_gap_cm-1": 58, "branch_groups": [{"branches": 12, "range_cm-1": [0, 402], "kinetic_energy_percent": {"S": 84, "Be": 16}}, {"branches": 2, "range_cm-1": [415, 435], "kinetic_energy_percent": {"Be": 85, "S": 15}}, {"branches": 10, "range_cm-1": [493, 716], "kinetic_energy_percent": {"Be": 84, "S": 16}}], "zero_point_energy_meV_per_atom": 73.0, "vibrational_free_energy_meV_per_atom": {"50 K": 73, "100 K": 72, "200 K": 66, "298 K": 53, "600 K": -21, "1000 K": -174}, "vibrational_entropy_J_per_K_mol_atoms": {"50 K": 0.5, "100 K": 2.7, "200 K": 9.4, "298 K": 15.8, "600 K": 30.5, "1000 K": 42.5}, "isochoric_heat_capacity_J_per_K_mol_atoms": {"50 K": 1.4, "100 K": 5.8, "200 K": 13.7, "298 K": 18.3, "600 K": 22.9, "1000 K": 24.2}, "isochoric_specific_heat_at_298_K_J_per_g_K": 0.891, "mean_on_site_force_constant_N_per_m": {"Be": 142, "S": 189}, "rms_displacement_along_one_axis_at_298_K_Å": {"Be": 0.089, "S": 0.076}, "rms_displacement_along_one_axis_at_0_K_Å": {"Be": 0.067, "S": 0.048}, "rms_displacement_by_axis_at_298_K_Å": {"Be": {"c": 0.083, "perpendicular to c": 0.092}, "S": {"c": 0.071, "perpendicular to c": 0.078}}}, "measured": ["Measured on BeS (F-43m): heat capacity 34 J/(mol K) (298 K).", "Measured on BeS (F-43m): heat capacity 34.1 J/(mol K) (298 K).", "Measured on BeS (F-43m): heat capacity 34 J/(mol K), or 17 J/(K·mol of atoms) (298 K).", "Measured on BeS (F-43m): standard entropy 8.4 cal/(mol K) (298 K).", "Measured on BeS (F-43m): standard entropy 34 J/(mol K), or 17 J/(K·mol of atoms) (298 K)."], "structure": {"cell": {"a": 5.907, "c": 3.46}, "sites": [["Be", "4f", 0.1689, 0.1689, 0], ["S", "4g", 0.1913, 0.8087, 0]], "relaxed_in": "r²SCAN", "starting_structure": "a calculated one from the Alexandria database"}, "ground_state": {"method": "r²SCAN", "program": "dft", "energy_above_hull_meV_per_atom": 59, "magnetic_order": "none"}, "notes_on_the_results": {"notes": ["The zone's boundary is listed only where a wave doubles the cell. The softest mode there has 81% of its kinetic energy on S and 19% on Be, and moves the atoms mostly perpendicular to c. S moves furthest.", "The remaining notes are on the crystal's structure and ground state.", "The crystal lies 59 meV per atom above another structure of this formula, a measured one (COD 9008836) in space group F-43m."]}, "run_times": {"this_property": ["r²SCAN single point, 18 runs: from 8 s (8 atoms, 128 k-points) to 34 s (16 atoms, 4×4×4 k-mesh) on 4 vCPUs, summing to 4.9 min.", "r²SCAN single point, 46 runs: from 5 s (32 atoms, 32 k-points) to 64 s (64 atoms, 16 k-points) on 16 vCPUs, summing to 12 min.", "r²SCAN DFPT permittivity and Born charges with their ground state (8 atoms, 72 k-points, further k-points of its own for the field's response): 20 s on 4 vCPUs (Intel Xeon).", "phonopy, phonon spectrum and thermal properties from given force constants (8 atoms): 2 s on 4 vCPUs (Intel Xeon).", "phonopy, phonon density of states from given force constants (8 atoms): 2 s on 4 vCPUs (Intel Xeon).", "phonopy, phonon dispersion from given force constants (8 atoms): 2 s on 4 vCPUs (Intel Xeon).", "Together these used 3.4 vCPU-hours."]}}